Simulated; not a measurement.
{"formula": "C4H7InO5", "space_group": "Cmcm", "property": "electric field gradients and quadrupole couplings", "method": {"name": "r²SCAN+rVV10", "program": "dft", "known_error": "In our tests on 74 crystals, 83 quadrupole couplings of various elements lay typically 10% from the measured ones, and within 25% four times in five, though small ones can be far off."}, "notes": ["The gradients are for atoms at rest. Vzz is the tensor's principal value of largest size. A coupling is the size of eQVzz/h, for the isotope's tabulated quadrupole moment Q (Stone, IAEA, INDC(NDS)-0833, 2021). A site's number counts its element's sites in the structure's order.", "Spin–orbit coupling is left out, which can move the gradients at and beside In. In our tests it moved some heavy elements' by next to nothing, and Bi's in Bi₂Se₃ by over half.", "Our tests had no ²H. Where water or a CH₃, NH₃ or NH₄ group turns, a measured coupling is an average, and can be far smaller.", "The remaining notes are on the crystal's structure and ground state.", "The gap in r²SCAN+rVV10 is typically 20 to 30% too narrow, by our tests."], "caution": "Some of these results are doubtful; see the notes after them.", "structure": {"cell": {"a": 14.525, "b": 6.527, "c": 7.29}, "sites": [["In", "4a", 0, 0, 0], ["H", "4c", 0, 0.3067, 0.25], ["H", "8g", 0.1811, 0.4272, 0.25], ["H", "16h", 0.2542, 0.4045, 0.6272], ["C", "8g", 0.1355, 0.7337, 0.25], ["C", "8g", 0.2122, 0.5799, 0.25], ["O", "4c", 0, 0.1596, 0.25], ["O", "16h", 0.1056, 0.2088, 0.5955]], "relaxed_in": "r²SCAN+rVV10", "starting_structure": "a measured one from the Crystallography Open Database"}, "values": {"sites": {"In": {"Vzz_1e21_V_per_m2": -7.54, "asymmetry": 0.18, "Vzz_axis": "towards a neighbouring O", "isotope": "115In", "quadrupole_coupling_size_MHz": 141, "highest_NQR_line_MHz": 23.4}, "H1": {"Vzz_1e21_V_per_m2": 4.6, "asymmetry": 0.07, "isotope": "2H", "quadrupole_coupling_size_MHz": 0.318, "highest_NQR_line_MHz": 0.244}, "H2": {"Vzz_1e21_V_per_m2": 2.76, "asymmetry": 0.05, "isotope": "2H", "quadrupole_coupling_size_MHz": 0.19, "highest_NQR_line_MHz": 0.145}, "H3": {"Vzz_1e21_V_per_m2": 2.79, "asymmetry": 0.03, "isotope": "2H", "quadrupole_coupling_size_MHz": 0.193, "highest_NQR_line_MHz": 0.146}, "C1": {"Vzz_1e21_V_per_m2": 4.2, "asymmetry": 0.56}, "C2": {"Vzz_1e21_V_per_m2": 0.96, "asymmetry": 0.64}, "O1": {"Vzz_1e21_V_per_m2": 13.1, "asymmetry": 0.98, "isotope": "17O", "quadrupole_coupling_size_MHz": 8.11, "highest_NQR_line_MHz": 2.15}, "O2": {"Vzz_1e21_V_per_m2": -11.7, "asymmetry": 0.89, "isotope": "17O", "quadrupole_coupling_size_MHz": 7.25, "highest_NQR_line_MHz": 1.95}}}, "ground_state": {"method": "r²SCAN+rVV10", "program": "dft", "energy_above_hull_meV_per_atom": 113, "magnetic_order": "none"}, "notes_on_the_results": {"notes": ["By Löwdin's projections, In's p orbital along the axis of Vzz holds 0.36 electrons, and the two across it 0.37 each on average. These counts move charge from anions to cations, so they compare only between sites with like neighbours, and to about 0.03 electron. In our tests an imbalance of under 0.2 electron followed the gradient poorly.", "Where the asymmetry is near 1, Vzz's sign and axis say little."]}, "run_times": {"this_property": ["r²SCAN+rVV10 single point with electric field gradients (34 atoms, 120 k-points): 12 s on 16 vCPUs (AMD EPYC).", "r²SCAN+rVV10 single point (34 atoms, 120 k-points): 14 s on 16 vCPUs (AMD EPYC).", "Together these used 6.9 vCPU-minutes."]}}